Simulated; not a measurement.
{"material": "amorphous SiO₂/largely crystalline HfO₂ with an oxide layer of 50% In and 50% Nb, at 10.9×10¹⁴ cations/cm²", "family": "thinner and thicker dipole layers between amorphous silica and largely crystalline hafnia", "design": {"dopant": "Nb", "codopant": "In", "share": 50, "cations": 12}, "added_cations_1e14_per_cm2": {"In": 5.44, "Nb": 5.44}, "method": "Learned potentials made this structure. NEP89 quenched the two films, and PET-MAD relaxed them, and then, with every mass set to 25 u, melted the middle of the stack at 5000 K, held it at 3200 K for 4.5 ps, cooled it to 1400 K in 9 ps and then to 100 K, and relaxed it. r²SCAN at 500 eV (PAW, Γ point, dipole correction) then relaxed it for up to 12 steps, towards 0.12 eV/Å. Atoms tagged 0 stayed where the potentials put them, and those tagged 2 moved as one body. The undoped stacks' and crystalline oxides' values were calculated beforehand in the DFT code, with the same PAW files. A threshold shift is the vacuum step of a blank, which is the same stack with a layer of HfO₂, less this stack's. The blank's layer has as many cations as this one. What HSE06 adds to the blank is taken from a blank with eight. No cell was tested for whether bonds still join the silica to the hafnia.", "check_against_measurements": "At this dose the method failed its check. With La, Al and Y, mean shifts from the blank were 0.37 V off, where predicting no shift gives 0.29, though the three came out in the measured order. From the stack with no layer, which wasn't the check's zero, they were 0.20 V off. The measured values were interpolated or scaled from other doses, and the other elements and quantities are unchecked at this one. No measured shift was compared for In. No measured shift was compared for Nb.", "limits": "There is no silicon channel, gate metal or fixed charge, and the layer was put at the interface by hand. The potentials have no explicit long-range electrostatics. PET-MAD's energies favour large dipoles more than r²SCAN's do, so it probably exaggerates differences between layers. The slab's free faces can set its gap. The melt's height is fixed by an assumed volume for each oxide, which the added thickness mostly repeats.", "note": "This is one small glass. Its step scatters from glass to glass by 0.6 to 1.2 V, depending on the layer, so only the mean of many is a prediction. A state's shares are as the DFT code divides it among the atoms, and another division would give other shares.", "zero_of_the_shifts": "The blank only adds HfO₂ to HfO₂, which should shift nothing, yet its vacuum step lies 0.41 ± 0.05 V from that of the stack with no layer, for an unknown cause. So the zero of these shifts is unsure by about that much, and those from the blank were mostly more negative than the measured ones. This layer's mean shift is negative from the blank and positive from the stack with no layer, so the calculation doesn't show which way it moves a threshold.", "threshold_shift_of_all_cells_V": {"mean": -0.185, "standard_error": 0.071, "cells": 127, "mean_from_the_stack_with_no_layer": 0.226}, "r2SCAN": {"vacuum_step_hafnia_less_silica_eV": -1.57, "slab_gap_eV": 3.184, "highest_filled_state_shares": {"O": 0.95, "Si": 0.0, "Hf": 0.05, "Nb": 0.0, "In": 0.0}, "lowest_empty_state_shares": {"O": 0.34, "Si": 0.01, "Hf": 0.02, "Nb": 0.57, "In": 0.06}, "threshold_shift_V": -0.147, "largest_force_left_eV_per_angstrom": 0.052, "dopants": {"In": {"effective_coordination_number": 4.89, "oxygen_bond_angstrom": 2.131, "share_of_its_oxygens_on_Si": 0.28, "share_of_its_oxygens_on_Hf": 0.52}, "Nb": {"effective_coordination_number": 4.71, "oxygen_bond_angstrom": 1.916, "share_of_its_oxygens_on_Si": 0.19, "share_of_its_oxygens_on_Hf": 0.46}}, "Si_O_Si_bridges": 41, "oxygens_on_one_Si": 14, "O_O_bonds": 0}, "structure_from_the_learned_potentials": {"cell_angstrom": [10.5, 10.5, 31.0], "elements": "O O Si O O O O O O Si Si Si Si O O Si O Si O O O Si Si O O Si O O Si O O O O Si O Si Si O O Si O O O O O O O O Si O O O Si O O O O Si Si Si Si O Si Si O O O O O Si O O Hf O O Hf O Hf Hf O O O Hf Hf O O Hf O Hf O Hf O O O Hf O Hf O O O O O Hf O O O O O O O O O O O O O O O O Hf O O Hf Hf O O O Hf O O Hf Hf O O O Hf O O Hf Hf O Hf Hf Hf O O Nb O In O O Nb In O O O O O O O In O Nb O O Nb O O O O O In O In O Nb Nb In O O", "tags": "110010010100100011101110111010101001111001101001011001010110000100111010212121212121211122222212111112212222111211112111111211222211222212212122111111111111111111111111111111111111", "positions_angstrom": [[5.627, 1.383, 12.679], [4.458, 8.344, 9.997], [0.344, 5.976, 6.264], [9.718, 9.804, 5.453], [3.055, 2.063, 12.93], [4.152, 6.838, 7.951], [7.251, 0.693, 5.337], [8.399, 2.789, 12.408], [0.529, 8.757, 7.571], [8.244, 9.159, 10.617], [0.458, 9.596, 8.943], [3.5, 6.407, 6.524], [5.25, 5.344, 11.891], [6.832, 5.11, 6.814], [0.654, 3.058, 7.996], [5.507, 4.121, 6.682], [7.085, 10.019, 9.824], [0.049, 6.973, 13.519], [8.951, 4.844, 10.912], [6.113, 8.684, 7.956], [1.441, 2.44, 10.491], [6.121, 4.259, 9.394], [8.264, 6.138, 11.652], [4.323, 5.068, 6.067], [9.04, 2.842, 16.241], [1.424, 9.173, 11.708], [4.764, 4.097, 12.808], [5.189, 3.599, 8.19], [0.431, 2.118, 9.316], [5.562, 2.706, 5.81], [9.159, 6.329, 12.978], [8.28, 10.356, 7.54], [8.169, 9.865, 12.104], [6.818, 10.139, 8.223], [4.544, 0.043, 5.42], [9.335, 7.14, 16.18], [3.89, 3.343, 15.84], [5.561, 9.051, 12.283], [9.572, 9.35, 9.764], [5.759, 1.071, 5.974], [3.595, 9.379, 7.571], [4.254, 6.662, 12.195], [6.941, 3.145, 10.245], [9.48, 6.137, 7.194], [0.737, 10.48, 12.279], [8.721, 3.647, 7.544], [3.735, 7.748, 5.562], [1.527, 9.099, 10.061], [0.486, 8.895, 5.937], [9.423, 2.338, 9.96], [1.096, 5.782, 13.94], [1.92, 6.02, 6.742], [4.563, 8.34, 8.375], [1.114, 9.983, 16.29], [1.916, 9.595, 5.492], [5.045, 5.012, 10.335], [0.292, 7.362, 5.368], [4.323, 8.282, 11.602], [4.532, 2.476, 13.212], [8.717, 0.44, 6.068], [3.476, 9.358, 5.942], [0.119, 4.393, 5.785], [10.071, 3.192, 6.779], [8.456, 3.27, 10.871], [9.642, 1.796, 6.067], [0.574, 0.648, 8.567], [2.987, 8.968, 12.124], [0.624, 7.881, 12.319], [3.579, 2.519, 17.21], [8.234, 5.179, 7.681], [8.094, 7.542, 10.83], [5.866, 0.78, 7.57], [6.663, 5.95, 24.137], [3.097, 9.044, 18.423], [4.914, 7.063, 23.846], [4.832, 8.57, 21.733], [6.661, 4.577, 25.609], [4.746, 5.117, 21.291], [1.415, 3.286, 25.237], [3.713, 1.882, 19.547], [3.164, 4.577, 25.608], [6.626, 5.581, 21.993], [8.414, 8.536, 25.232], [2.897, 10.348, 19.878], [1.416, 9.791, 23.65], [8.314, 3.468, 20.697], [8.546, 5.382, 21.195], [6.376, 1.649, 18.261], [3.162, 5.95, 24.134], [3.163, 9.827, 25.609], [10.164, 0.703, 24.133], [10.164, 4.579, 25.609], [3.164, 2.136, 25.663], [6.664, 7.386, 25.662], [0.443, 6.184, 18.292], [1.415, 4.541, 23.653], [6.484, 5.422, 16.061], [1.566, 4.526, 17.833], [8.302, 7.162, 20.407], [5.7, 3.368, 20.479], [9.876, 5.563, 16.386], [8.412, 4.541, 23.654], [8.414, 3.286, 25.236], [10.298, 5.91, 22.048], [10.164, 2.138, 25.661], [3.163, 7.386, 25.659], [4.914, 1.815, 23.846], [10.164, 7.389, 25.66], [4.017, 4.823, 19.304], [4.854, 10.283, 20.642], [4.876, 7.072, 20.43], [8.412, 9.791, 23.649], [6.32, 9.288, 17.78], [6.718, 1.227, 22.022], [0.954, 2.409, 16.942], [2.872, 1.07, 21.956], [8.413, 7.066, 23.845], [3.527, 3.462, 21.856], [6.899, 4.41, 17.864], [5.207, 3.359, 18.476], [10.391, 8.692, 21.703], [6.65, 8.444, 22.287], [8.56, 1.631, 21.105], [6.663, 0.7, 24.136], [4.816, 4.424, 16.593], [10.307, 1.512, 22.015], [10.163, 9.829, 25.602], [1.415, 8.536, 25.233], [4.913, 9.788, 23.652], [1.415, 1.818, 23.846], [4.824, 1.814, 21.4], [1.665, 2.803, 21.976], [4.915, 4.539, 23.651], [6.664, 2.136, 25.662], [6.664, 9.827, 25.608], [4.914, 8.534, 25.235], [1.607, 6.824, 19.766], [8.413, 1.817, 23.845], [3.163, 0.7, 24.137], [8.427, 8.706, 21.512], [1.413, 7.066, 23.844], [1.358, 7.406, 21.634], [10.163, 5.951, 24.137], [4.915, 3.285, 25.235], [2.453, 8.043, 14.679], [7.704, 1.102, 14.382], [2.396, 8.73, 16.372], [5.328, 6.929, 17.387], [0.678, 4.115, 15.544], [9.912, 7.773, 17.549], [10.04, 7.769, 14.864], [2.018, 2.788, 18.526], [10.397, 0.718, 17.378], [10.484, 2.844, 14.001], [2.743, 8.878, 21.297], [9.056, 1.619, 19.0], [7.342, 5.361, 9.055], [3.101, 6.15, 22.102], [7.698, 7.1, 16.116], [2.154, 6.968, 17.128], [3.649, 6.871, 18.723], [7.3, 4.198, 14.72], [8.484, 2.755, 14.382], [5.216, 6.638, 14.91], [9.54, 5.144, 19.249], [6.694, 10.344, 13.175], [4.236, 9.356, 16.029], [1.394, 0.883, 18.949], [1.181, 3.295, 20.157], [8.583, 10.409, 16.986], [8.054, 10.195, 20.195], [3.208, 6.182, 14.262], [4.766, 2.458, 14.84], [1.127, 1.949, 12.44], [6.635, 9.268, 14.702], [7.435, 0.137, 18.373], [5.746, 8.346, 16.178], [8.718, 3.535, 18.252], [2.748, 4.203, 15.091], [6.775, 5.734, 12.17]]}, "structure_after_r2SCAN": {"cell_angstrom": [10.5, 10.5, 31.0], "elements": "O O Si O O O O O O Si Si Si Si O O Si O Si O O O Si Si O O Si O O Si O O O O Si O Si Si O O Si O O O O O O O O Si O O O Si O O O O Si Si Si Si O Si Si O O O O O Si O O Hf O O Hf O Hf Hf O O O Hf Hf O O Hf O Hf O Hf O O O Hf O Hf O O O O O Hf O O O O O O O O O O O O O O O O Hf O O Hf Hf O O O Hf O O Hf Hf O O O Hf O O Hf Hf O Hf Hf Hf O O Nb O In O O Nb In O O O O O O O In O Nb O O Nb O O O O O In O In O Nb Nb In O O", "tags": "110010010100100011101110111010101001111001101001011001010110000100111010212121212121211122222212111112212222111211112111111211222211222212212122111111111111111111111111111111111111", "positions_angstrom": [[5.803, 1.457, 12.634], [4.539, 8.346, 9.999], [0.344, 5.976, 6.264], [9.718, 9.804, 5.453], [3.228, 2.124, 12.883], [4.152, 6.838, 7.951], [7.251, 0.693, 5.337], [8.529, 2.894, 12.393], [0.529, 8.757, 7.571], [8.278, 9.182, 10.609], [0.458, 9.596, 8.943], [3.5, 6.407, 6.524], [5.387, 5.39, 11.895], [6.832, 5.11, 6.814], [0.654, 3.058, 7.996], [5.507, 4.121, 6.682], [7.107, 10.021, 9.822], [0.263, 6.965, 13.432], [9.04, 4.887, 10.814], [6.113, 8.684, 7.956], [1.544, 2.437, 10.43], [6.147, 4.262, 9.385], [8.398, 6.154, 11.634], [4.323, 5.068, 6.067], [9.412, 2.93, 16.198], [1.558, 9.19, 11.656], [4.934, 4.158, 12.843], [5.189, 3.599, 8.19], [0.479, 2.113, 9.304], [5.562, 2.706, 5.81], [9.367, 6.3, 12.916], [8.28, 10.356, 7.54], [8.308, 9.965, 12.054], [6.818, 10.139, 8.223], [4.544, 0.043, 5.42], [9.684, 7.248, 16.124], [4.2, 3.451, 15.823], [5.702, 9.13, 12.29], [9.594, 9.321, 9.745], [5.759, 1.071, 5.974], [3.595, 9.379, 7.571], [4.436, 6.734, 12.222], [7.012, 3.168, 10.227], [9.48, 6.137, 7.194], [0.865, 10.482, 12.259], [8.721, 3.647, 7.544], [3.735, 7.748, 5.562], [1.589, 9.131, 10.012], [0.486, 8.895, 5.937], [9.489, 2.339, 9.972], [1.346, 5.824, 13.891], [1.92, 6.02, 6.742], [4.563, 8.34, 8.375], [1.458, 10.16, 16.259], [1.916, 9.595, 5.492], [5.108, 5.023, 10.361], [0.292, 7.362, 5.368], [4.467, 8.345, 11.607], [4.701, 2.532, 13.188], [8.717, 0.44, 6.068], [3.476, 9.358, 5.942], [0.119, 4.393, 5.785], [10.071, 3.192, 6.779], [8.534, 3.317, 10.836], [9.642, 1.796, 6.067], [0.574, 0.648, 8.567], [3.12, 9.034, 12.087], [0.803, 7.859, 12.213], [3.948, 2.662, 17.225], [8.234, 5.179, 7.681], [8.144, 7.578, 10.875], [5.866, 0.78, 7.57], [7.083, 6.182, 24.097], [3.447, 9.208, 18.378], [5.334, 7.296, 23.806], [5.244, 8.762, 21.707], [7.082, 4.81, 25.569], [5.176, 5.312, 21.248], [1.836, 3.519, 25.197], [4.09, 2.066, 19.532], [3.585, 4.81, 25.568], [7.048, 5.787, 21.949], [8.835, 8.769, 25.193], [3.302, 10.523, 19.83], [1.837, 10.024, 23.61], [8.718, 3.651, 20.689], [8.967, 5.578, 21.142], [6.76, 1.831, 18.278], [3.583, 6.182, 24.095], [3.584, 10.06, 25.569], [10.584, 0.936, 24.093], [10.584, 4.812, 25.57], [3.585, 2.369, 25.624], [7.085, 7.619, 25.622], [0.852, 6.317, 18.227], [1.836, 4.774, 23.613], [6.832, 5.575, 16.035], [1.9, 4.632, 17.794], [8.728, 7.373, 20.377], [6.102, 3.561, 20.447], [10.208, 5.669, 16.354], [8.833, 4.774, 23.614], [8.835, 3.518, 25.197], [10.715, 6.099, 22.007], [10.584, 2.371, 25.621], [3.584, 7.618, 25.62], [5.334, 2.047, 23.807], [10.584, 7.622, 25.621], [4.423, 5.023, 19.265], [5.258, 10.471, 20.599], [5.294, 7.28, 20.394], [8.833, 10.024, 23.609], [6.604, 9.492, 17.747], [7.13, 1.432, 21.983], [1.37, 2.518, 16.858], [3.291, 1.274, 21.93], [8.834, 7.298, 23.806], [3.939, 3.674, 21.826], [7.265, 4.59, 17.837], [5.577, 3.536, 18.446], [10.806, 8.868, 21.706], [7.059, 8.636, 22.264], [8.978, 1.817, 21.064], [7.084, 0.933, 24.097], [5.207, 4.5, 16.505], [10.72, 1.705, 21.979], [10.584, 10.062, 25.563], [1.836, 8.769, 25.193], [5.334, 10.02, 23.612], [1.836, 2.05, 23.806], [5.234, 2.007, 21.368], [2.086, 3.006, 21.942], [5.335, 4.772, 23.611], [7.085, 2.369, 25.623], [7.085, 10.06, 25.568], [5.335, 8.766, 25.196], [1.979, 6.981, 19.722], [8.834, 2.05, 23.806], [3.584, 0.933, 24.097], [8.846, 8.902, 21.504], [1.834, 7.299, 23.805], [1.772, 7.586, 21.588], [10.583, 6.184, 24.097], [5.335, 3.518, 25.195], [2.664, 8.154, 14.655], [7.881, 1.202, 14.361], [2.702, 8.873, 16.336], [5.731, 7.056, 17.385], [0.94, 4.157, 15.47], [10.362, 7.913, 17.43], [10.284, 7.82, 14.741], [2.372, 2.91, 18.492], [10.718, 0.901, 17.319], [10.706, 2.895, 13.92], [3.145, 9.067, 21.238], [9.428, 1.802, 18.953], [7.345, 5.386, 9.046], [3.536, 6.388, 22.065], [8.05, 7.24, 16.12], [2.567, 7.076, 17.082], [4.045, 7.064, 18.696], [7.626, 4.299, 14.735], [8.731, 2.822, 14.34], [5.51, 6.776, 14.92], [9.912, 5.326, 19.205], [6.869, 10.431, 13.155], [4.538, 9.437, 15.957], [1.762, 1.033, 18.91], [1.572, 3.452, 20.13], [8.922, 10.517, 16.992], [8.459, 10.371, 20.17], [3.464, 6.303, 14.319], [4.95, 2.474, 14.811], [1.309, 1.946, 12.375], [6.959, 9.33, 14.661], [7.771, 0.283, 18.366], [6.079, 8.478, 16.162], [9.09, 3.716, 18.182], [3.044, 4.334, 15.128], [6.925, 5.728, 12.17]]}, "run_times": ["melt and quench of 2 cells with the learned potential PET-MAD, 64 runs (180 atoms): 2,372 to 5,645 s each on 4 vCPUs (AMD EPYC, Intel Xeon).", "r²SCAN relaxation, 128 runs (180 atoms): 135 to 1,018 s each on 16 vCPUs (AMD EPYC, Intel Xeon).", "HSE06 single point, 4 runs (180 atoms): 771 to 895 s each on 16 vCPUs (AMD EPYC)."]}